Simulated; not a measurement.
{"formula": "SrMg2S3", "space_group": "P-3m1", "property": "point defect", "of": {"defect": "Cl on S's site", "site": ["S", "1b", 0, 0, 0.5]}, "method": {"name": "r²SCAN supercell at one k-point, searched from several starting structures in PBEsol, corrected for its size, and set against HSE06's band edges", "program": "VASP 6.6.1, with our DFT code for the band edges and the permittivity, and pydefect 0.10.1 for the correction"}, "notes": ["The remaining notes are on the crystal's structure and ground state.", "The gap in r²SCAN is typically 20 to 30% too narrow, by our tests."], "caution": "Some of these results are doubtful; see the notes after them.", "structure": {"cell": {"a": 3.875, "c": 9.542}, "sites": [["Sr", "1a", 0, 0, 0], ["Mg", "2d", "1/3", "2/3", 0.3461], ["S", "1b", 0, 0, 0.5], ["S", "2d", "1/3", "2/3", 0.8029]], "relaxed_in": "r²SCAN", "starting_structure": "a calculated one from the Open Quantum Materials Database"}, "values": {"host_band_gap_eV": 3.54, "stable_charges": [1, 0], "transition_levels": [{"charges": "+1/0", "above_valence_band_eV": 3.5, "below_conduction_band_eV": 0.03, "kind": "shallow donor"}], "formation_energy_with_fermi_level_at_valence_band_top_eV": {"+1": -2.3, "0": 1.2}, "formation_energy_with_fermi_level_in_mid_gap_eV": -0.54, "growth_for_these_energies": {"favours_the_defect": "most", "chemical_potentials_from_elements_at_0_K_eV": {"Cl": -3.49, "S": -3.35}, "in_equilibrium_with": ["the phases into which the crystal would decompose, in its place", "elemental Mg", "solid MgS from the Materials Project", "solid SrS from the Materials Project", "solid SrCl₂ from the Materials Project"]}}, "ground_state": {"method": "r²SCAN", "program": "our DFT code", "energy_above_hull_meV_per_atom": 76, "magnetic_order": "none"}, "notes_on_the_results": {"notes": ["Charges from +1 to −1 were calculated, in a supercell of 54 atoms whose images lie 11.6 Å apart. There, at one mean-value k-point, away from Γ, VASP relaxed ten defect structures with PBEsol, and then, with r²SCAN, the best at each charge that the defect held. A relaxation stops, often at its first step in the second functional, once it is predicted to gain under 4 meV more in the first or 8 meV in the second, and that gain is counted. One that runs out of steps may have up to 50 meV left. The size correction (after Kumagai and Oba) uses a static permittivity of 13.7 to 15.2 by axis. Of two sites it is on the one that is lowest at a charge of +1, by 0.10 eV in PBEsol. Its other charges were started only there, and on another site its levels may differ.", "Aligned by the mean electrostatic potential, HSE06's valence-band top lies 0.43 eV below r²SCAN's, and its conduction-band bottom 0.12 eV above r²SCAN's, whose gap is 2.99 eV with the supercell's settings. Unless it is said below, a deep level stays put while those edges move, so its depth changes by that edge's shift.", "The level (+1/0) is shallow: no deeper state of its electron was found by a search that began in PBEsol, and a hydrogen-like model with a calculated band mass of 0.49 free-electron masses binds it by roughly 0.031 eV.", "At a charge of +1, it has 6 Mg at 2.81 to 2.85 Å, where S had 6 Mg at 2.68 Å.", "These energies put the crystal 76 meV per atom above its competing phases of other formulas, so it is taken as level with them, which narrows the chemical potentials' range or fixes them.", "At a charge of −1 the extra electrons spread widely from each of the search's usual starting structures that settled in PBEsol, whose conduction band lies too low. So three distorted starting structures were relaxed again at a k-point where that band lies 0.14 eV higher. None gave a settled structure with those electrons localised in the gap. A DX centre isn't ruled out.", "Cl₂ is taken as no richer than at 1000 K and 1 bar, and all else is at 0 K. With the Fermi level less than 2.30 eV above the valence-band top its energy is below zero, so it would form until it had pushed the Fermi level back. No growth is in equilibrium with so unstable a crystal. Its own atoms' chemical potentials are on average 0.08 eV higher than those that are used, and one element's may be many times that, which would shift the formation energies, but not the levels.", "Only the nearest neighbours are listed, so longer bonds may be left out. HSE06 often makes so wide a gap too narrow, by a few tenths of an eV or, in the widest, by over 2 eV, so levels may lie further from one edge or both than is given, and one just inside the true gap may be missed. The edges' error also passes into the formation energies of charged states, and of those with a shallow or localised carrier."], "on_the_method": {"known_error": "Twenty donors' levels were 0.15 eV from measured ones on average, but the seven deeper than 0.1 eV were 0.4 off and the worst 1.4; formation energies were 0.5 eV off for Schottky and Frenkel pairs, nearly all in halides, and a like calculation of neutral oxygen vacancies was 0.8 eV off."}}, "run_times": {"this_property": ["Our DFT code, r²SCAN single point (6 atoms, 72 k-points): 7 s on 4 vCPUs (Intel Xeon).", "Our DFT code, HSE06 single point with band energies (6 atoms, 50 k-points, bands at 2 k-points): 9 s on 16 vCPUs (AMD EPYC).", "Our DFT code, r²SCAN single point with band energies (6 atoms, 144 k-points, bands at 4 k-points): 8 s on 4 vCPUs (Intel Xeon).", "Our DFT code, r²SCAN DFPT Γ-point phonons, permittivity and Born charges with their ground state (6 atoms, 72 k-points, further k-points of its own for the field's response): 21 s on 4 vCPUs (Intel Xeon).", "pydefect, finite-size charge corrections, 9 runs: 2 to 3 s each on 4 vCPUs (AMD EPYC), summing to 26 s.", "Its runs, timed or not, include those on the perfect crystal, and any on an element, but not those behind its hull of competing phases."]}}